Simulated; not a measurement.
{"formula": "Fe5Pd", "space_group": "Cmmm", "property": "magnetic moments under pressure", "method": {"name": "r²SCAN, from cells of slightly less and more volume with the shape and atoms relaxed, at 0 K", "program": "dft", "known_error": "In our tests of r²SCAN on three strongly magnetic metals, the net moment's fall with pressure was within 12% of the measured one in two of them, but three times too small in YFe₂, and in 29 crystals whose d ln m/d ln V was 1 or more, another meta-GGA found no magnetic order in half, and typically differed by a factor of two in the rest."}, "notes": ["The remaining notes are on the crystal's structure and ground state.", "r²SCAN puts the magnetic metals Cr, Fe and Co too low in energy beside many of their compounds, so one that has been made can seem unstable, most of all where that element is among its competing phases.", "r²SCAN can give a metal moments that are too large, or that the real one lacks, and can choose the wrong order."], "structure": {"cell": {"a": 2.973, "b": 12.293, "c": 4.112}, "sites": [["Fe", "2a", 0, 0, 0], ["Fe", "4i", 0, 0.332, 0], ["Fe", "4j", 0, 0.1717, 0.5], ["Pd", "2c", 0.5, 0, 0.5]], "relaxed_in": "r²SCAN", "starting_structure": "a calculated one from the Alexandria database"}, "values": {"log_moment_slope_with_log_volume": 0.45, "hydrostatic_bulk_modulus_GPa": 174}, "ground_state": {"method": "r²SCAN", "program": "dft", "energy_above_hull_meV_per_atom": 29, "magnetic_order": "ferromagnetic"}, "notes_on_the_results": {"notes": ["With 2% less and more volume (steps of 0.02 in ln V), and the shape and atoms relaxed, in the same magnetic order, the pressure changes by +3.63 and −3.32 GPa, which is a bulk modulus of 174 GPa. Each 1% of volume changes a by 0.44%, b by 0.32% and c by 0.25%.", "The integral of the spin density's size, which is 2.68 μB per atom, changes by −0.92% when squeezed and by +0.88% when stretched, so d ln m/d ln V is 0.45. The net moment changes by −0.110 and +0.104 μB per formula unit."]}, "run_times": {"this_property": ["r²SCAN relaxation in a fixed cell, 8 runs (6 atoms, 1,120 k-points, spin-polarised): from 14 s to 21 s (both of those: 3 steps) on 16 vCPUs (AMD EPYC), summing to 2.4 min."]}}